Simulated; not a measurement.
{"formula": "TlErMo2O8", "space_group": "P-3m1", "property": "relaxed structure and formation energy", "method": {"name": "r²SCAN", "program": "our DFT code", "known_error": "On compounds of trivalent lanthanides with 4f in the core in our tests, it missed measured volumes by 1.5% and five formation enthalpies by 0.1 eV per atom on average. Its competing phases and elements may have used any of our builds. Put on one zero, their energies agreed within 0.13 meV per atom in nine of ten, but about one magnetic run in fifty ended in another state."}, "notes": ["The values with spin–orbit coupling rest on a further run, with no atom moved. All the others leave it out. In our tests on six compounds, our DFT code and VASP differed by 0.01 eV per atom on average in the coupling's effect on the formation energy.", "The hull is built from a list of measured and predicted phases of these elements, in the same method. Most of those were relaxed by a learned potential and then loosely by DFT, which in a few left the potential's cell as it was.", "A label such as O1 counts that element's sites, in the structure's order.", "Er is calculated as trivalent, with its 4f electrons held in the core, so their moment and levels are left out. Its PAW file is pslibrary's, regenerated with an added f projector that was set by agreement with VASP.", "Holding 4f in the core leaves false steps in formation energy from one lanthanide to the next. In our tests against measurement, and relative to La₂O₃, the sesquioxides in plain r²SCAN are bound too weakly by 0.4 eV for each Pr, 0.25 for Nd and 0.1 for Sm, and too strongly by up to 0.1 for Tb to Er and 0.2 for Tm. Gd's and Lu's, with 4f in the valence, are 0.15 and 0.2 too weak on that scale. The steps are smaller in alloys. The energy above the hull mostly cancels these steps. A frozen 4f shell overstates the lanthanides' contraction. In our r²SCAN tests against measured cells, insulators' volumes were typically 2% too large with Pr or Nd and 1 to 2% too small with Dy to Tm, against 0.5% too large with Y, La or Lu.", "The gap in r²SCAN is usually too narrow, but the 4f levels that are left out, above all Pr's and Tb's, can really lie inside a wide gap, and make the real one narrower still.", "Its values with spin–orbit coupling are our DFT code's without it, plus the changes that VASP finds in r²SCAN, since our DFT code can't add it with our PAW files that hold 4f electrons in the core."], "values": {"formation_energy_eV_per_atom": -2.438, "energy_above_hull_meV_per_atom": 26, "band_gap_eV": 4.22, "gap_is_direct": true, "least_direct_gap_eV": 4.22, "density_g_per_cm3": 4.98, "volume_Å3_per_atom": 19.2, "magnetic_order_without_4f_moments": "none", "formation_energy_with_spin_orbit_eV_per_atom": -2.421, "band_gap_with_spin_orbit_eV": 4.19, "least_direct_gap_with_spin_orbit_eV": 4.19, "dimensions_of_bonding": 3, "is_polar": false, "nearest_neighbours_Å": {"Mo–O": 1.72, "Er–O": 2.21, "Tl–O": 2.97}, "neighbours": {"Tl": "12 O (6 at 2.97 and 6 at 3.44 Å)", "Er": "6 O at 2.21 Å [ErO₆ octahedron, angles 86 to 94°]", "Mo": "4 O (1 at 1.72 and 3 at 1.78 Å) [MoO₄ tetrahedron]", "O1": "1 Mo at 1.72 Å and 3 Tl at 3.44 Å", "O2": "1 Mo at 1.78 Å, 1 Er at 2.21 Å and 1 Tl at 2.97 Å"}, "shortest_distances_of_other_pairs_Å": {"Tl–Er": 3.76, "Tl–Mo": 3.89, "Er–Mo": 3.94}, "lowest_mixture_of_other_formulas": [{"formula": "Er2Mo3O12", "space_group": "C2/c", "share_of_atoms": 0.708, "formation_energy_eV_per_atom": -2.748, "structure_is_by_analogy": true}, {"formula": "Tl2MoO4", "space_group": "C2", "share_of_atoms": 0.292, "formation_energy_eV_per_atom": -1.676, "structure_is_from": "the Materials Project"}], "energy_above_that_mixture_meV_per_atom": -3}, "structure": {"cell": {"a": 5.95, "c": 7.514}, "sites": [["Tl", "1a", 0, 0, 0], ["Er", "1b", 0, 0, 0.5], ["Mo", "2d", "1/3", "2/3", 0.2426], ["O", "2d", "1/3", "2/3", 1.0137], ["O", "6i", 0.1698, 0.8302, 0.3196]], "relaxed_in": "r²SCAN", "before_relaxation": {"source": "a calculated one from the Open Quantum Materials Database", "space_group": "P-3m1", "cell": {"a": 5.929, "c": 7.356}, "sites": [["Tl", "1a", 0, 0, 0], ["Er", "1b", 0, 0, 0.5], ["Mo", "2d", "1/3", "2/3", 0.2338], ["O", "2d", "1/3", "2/3", 0.9965], ["O", "6i", 0.1684, 0.8316, 0.3148]]}}, "notes_on_the_results": {"notes": ["DFT reaches this structure both by itself and after a learned potential has taken the relaxation's first steps. No distortion of lower symmetry was looked for, except any that an order of spins or orbitals brings, so the crystal may be unstable against one.", "Through its 12 O, Tl shares faces with 2 Er, and edges with 6 Tl and 6 Mo. Through its 6 O, Er shares faces with 2 Tl, and corners with 6 Mo. Through its 4 O, Mo shares edges with 3 Tl, and corners with 3 Er.", "The formation energy is relative to hcp Tl, hcp Er (taken without spin, though weak 5d moments would lower that metal by about 20 meV per atom in r²SCAN with 4f frozen), bcc Mo and O₂ molecules.", "The crystal lies 26 meV per atom above another structure of this formula, one from the Materials Project in space group Pbcn. That structure has a formation energy of −2.465 eV per atom and 15.8 Å³ per atom, and is listed with 48 atoms in its primitive cell. On its own mesh of k-points, that structure's gap is 3.5 eV in r²SCAN.", "No moments survive from a start with parallel spins.", "The band gap is direct, at A.", "In VASP's r²SCAN, the gap with spin–orbit coupling is 4.19 eV, against 4.22 eV without it."]}, "run_times": {"relaxation_and_ground_state": ["The learned potential PET-OMat, first guess at the structure, which DFT may not use (12 atoms): 9 s on 4 vCPUs (AMD EPYC).", "Our DFT code, r²SCAN single point, 3 runs (12 atoms): from 8 s (36 k-points, spin-polarised) to 14 s (48 k-points, spin-polarised) on 4 vCPUs (Intel Xeon), summing to 31 s.", "Our DFT code, r²SCAN relaxation, 2 runs (12 atoms, 36 k-points): 13 s (6 steps) and 15 s (7 steps) on 4 vCPUs (Intel Xeon).", "Our DFT code, r²SCAN single point with band energies, 3 runs (12 atoms, 48 k-points): from 6 s (bands at 6 k-points) to 17 s (bands at 39 k-points) on 4 vCPUs (Intel Xeon), summing to 31 s."]}}